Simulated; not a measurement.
{"defect": "a vacancy of N", "passivant": "2 H", "place": "1.4 Å into the Al₀.₂₅Ga₀.₇₅N from interface 1, the metal face, (0001), of Al₀.₂₅Ga₀.₇₅N under Si₃N₄", "stack": "Si₃N₄ on the polar faces of Al₀.₂₅Ga₀.₇₅N", "series": ["the passivants of one N vacancy (at N133, a vacancy of N) in a stack of Si₃N₄ on the polar faces of Al₀.₂₅Ga₀.₇₅N, by the passivant", "2 H at the N vacancy of Al₀.₂₅Ga₀.₇₅N in a stack of Si₃N₄ on the polar faces of Al₀.₂₅Ga₀.₇₅N, by its depth at interface 1, the metal face, (0001), of Al₀.₂₅Ga₀.₇₅N under Si₃N₄", "2 H, at the vacancy that N133 leaves in a stack of Si₃N₄ on the polar faces of Al₀.₂₅Ga₀.₇₅N, and in stacks of the same bonding, by the channel's share of Al"], "model": "The clean cell has 292 atoms and is 11.5 × 11.5 Å in the plane. It repeats 12 Å of Al₀.₂₅Ga₀.₇₅N and 11 Å of amorphous Si₃N₄, with no vacuum. In the plane the Al₀.₂₅Ga₀.₇₅N has r²SCAN's lattice constant of GaN (a = 3.184 Å). About a quarter of each plane's cations are Al, at random, but its band edges are an ordered alloy's. The film is one small network of about 3.0 g/cm³, which stands in for the glass. 10% of its atoms are H, which its band edges and permittivity leave out. Interface 1 has ten Ga–N and three Al–N bonds to the film. Interface 2 has seven N–Si bonds to the film, with three threefold N atoms left unbonded to it. Both faces' bonding was chosen by counting electrons, to fill every bond and to offset the crystal's polarisation. In r²SCAN the highest filled level, which lies mostly on N in the film, is 0.5 eV over the channel's valence edge. The cell has one twofold N atom, five fourfold N atoms and one fivefold Si atom. The cell has the bonds of a model of Si₃N₄ on the polar faces of GaN. That is one of 48 networks that were annealed by switching bonds under a model of springs, with 21 H atoms on chosen sorts of site. The learned potential PET-MAD relaxed the lowest, and r²SCAN chose among eight for a low energy, a clean gap, a small field in the channel and a usual density. The cell was aged until 47 anneals and pushes with PET-MAD proposed nothing that r²SCAN put 0.01 eV lower. r²SCAN then relaxed its atoms and its period. A real interface has many local structures, and this is only one.", "method": "Plane-wave PAW DFT in our DFT code, with waves that fade out about a cutoff of 510 eV and end at 561, the one k-point (¼, ¼, ¼) and 0.01 eV of Gaussian smearing. The meta-GGA r²SCAN and the screened hybrid HSE06 each relaxed all the atoms, at a fixed lattice. The learned potential PET-MAD, which knows no charge, relaxed 86 starts of the bare defect and 56 with the passivant, and proposed their forms. Rough neutral single points, and then the relaxed states' orbitals, suggested which charges could be stable with the Fermi level between about 0.0 and 5.2 eV on HSE06's scale below. No charge past ±4 was tried, nor past ±2 in a cell that differs from the clean one only by an O atom or an added H. This case is an exception, as its search went on to +5. r²SCAN relaxed the likeliest forms, and any that were built by rule, with the charge +3, +2, +1, 0, −1, −2, −3 or −4 when bare and +5, +3, +2, +1, 0, −1 or −2 with the passivant. In each charge that the bare defect or the passivated one held, it also relaxed any new form among the lowest two that another learned potential found from those forms and 32 or more distortions. For the bare and the passivated defect that search had two rounds, whose starts and forms are counted together, repeats included. The second had more and other distortions, and handed up to twice as many forms to r²SCAN. Since the first binding energies suggested that the two cells had settled differently, each was then also started from the other's stable states, with the passivant taken out or put in as ions. HSE06 relaxed the lowest of them, and further starts. Each charge's lowest state was then solved again with a free spin and a search for lower electronic states. A charge counts only if it stays at the defect, and its periodic images are removed by this study's own solution of Komsa and Pasquarello's model for layered dielectrics. The single points are only of the charges that HSE06 holds. So small a cell can't show a shallow level. A layer's band edges are calculated apart, in the same functional on a k-mesh, and lined up by the potential at its inner atoms. They are the bulk material's, and lack a thin layer's confinement, though a monolayer's are those of the lone sheet. A crystal's have r²SCAN's shift from spin–orbit coupling, which nothing else has, and a glass's lie in the tails of its bands. No energy has vibrations or temperature.", "known_errors": "Against 10 measured activation energies of H₂'s reaction with dangling bonds and of the H's loss, with zero-point terms, HSE06 was 0.35 eV off on average (16% of their size). That missed our marks, but beat predicting no change between like cases. The others' mean misses were: HISS 0.36 eV (17%), r²SCAN 0.39 eV (18%). At the Si and Ge of a channel, its barriers counted from H₂ in the gas were on average 0.33 eV too low (21%), and its energies to free an H atom 0.48 eV too high (18%). Some of the measured barriers count from H₂ dissolved in the oxide, which could move that first error by 0.1 eV (6%) either way. Those are all in Si, SiGe, SiC or SiO₂, and no other material's, passivant's or step's energy was checked. r²SCAN's anharmonic X–H stretches were on average 2.6% from 12 measured ones, some of them on free surfaces. That failed our check, as it did no better between like cases than predicting no change. Against 10 measured levels of dangling bonds at Si and SiC under SiO₂, HSE06 was 0.58 eV off on average (28% of the gap). That failed our check, as it did no better between like cases than predicting no change. On Si its +1/0 levels were on average 0.31 eV too low (28%), and its 0/−1 levels 0.13 eV too high (12%). On SiC those of a C adatom over a second-layer C, which may not be the measured centre, were 2.01 eV too high (62%). On the hollow site, which was tried afterwards, its +1/0 level was 0.43 eV too low (13%), and its 0/−1 level 0.92 eV too high (28%). Against 46 measured levels of main-group defects in bulk crystals, placed in the middle of such stacks' channels, HSE06 gave a value for 43, and was 0.13 eV off on average (7% of the gap). That missed our marks, but beat predicting no change between like cases. Against 24 measured levels of transition metals placed likewise, HSE06 was 0.18 eV off on average (13% of the gap). That passed our check. Against 9 measured levels in insulators, which are less surely assigned, HSE06 gave a value for 7, and was 0.54 eV off on average (8% of the insulator's calculated gap), mostly too low. That missed our marks, but beat predicting no change between like cases. Against 36 measured valence offsets at insulators, HSE06 was 0.73 eV off on average (36% of their size), mostly too low. That missed our marks, but beat predicting no change between like cases. HSE06's isotropic hyperfine couplings were a median of 22% from 9 measured ones. That missed our marks, but beat predicting no change between like cases. This stack's HSE06 barrier for holes from Al₀.₂₅Ga₀.₇₅N into amorphous Si₃N₄, at its (0001) face, is 0.83 eV (19% of the latter layer's calculated gap) under one laboratory's measurement. This stack's HSE06 barrier for electrons from Al₀.₂₅Ga₀.₇₅N into amorphous Si₃N₄, at its (0001) face, is 0.70 eV (94%) over one laboratory's measurement. At the nitride's K centre (a dangling bond on Si with three N behind it), HSE06 had the neutral's spin on that Si, as measured, at 6 of 6 sites, and the measured negative U at 2 of 6 sites (with no value at 1). The mean of its two levels was 1.22 eV too low (27% of the gap). This is no independent check. A 4×4 k-mesh moved r²SCAN's formation energies of seven defects by up to 0.03 eV (about 1%) in a stack on Si that is 12 Å wide, and a Si vacancy's by 0.18 eV (about 5%) in one of 11 Å. The search for forms had one round unless the method says two, and it can miss a lower one, above all in a glass. After one round, a harder search put some charge over 0.1 eV lower in r²SCAN in 18 of 70 random defects, by 0.55 eV on average (19% of those formation energies) and up to 1.3. After two, a third round did so in 8 of 50 others, by 0.47 eV on average (23% of those formation energies) and up to 1.0. A state with fewer than two unpaired electrons had our DFT code's light search for lower electronic states, and its standard one lowered none of 180 such states. In 139 defects, VASP's r²SCAN levels on the same structures differed by 0.02 eV on average (0.8% of the first layer's HSE06 gap). In 73 cases drawn at random, a wider search from another seed found a passivated form over 0.1 eV lower in r²SCAN for 21, by up to 3.44 eV (74% of its binding energy). In 69 cases, VASP's r²SCAN binding energy on the same structures differed by 0.03 eV on average (0.5%).", "notes": ["In HSE06's charge +3 the passivant has left the vacancy's neighbours, and bonds only to N290 and N253. That charge's energies and levels are those of the open vacancy with the passivant beside it.", "In HSE06's charge +2 the passivant has left the vacancy's neighbours, and bonds only to N290 and N253. That charge's energies and levels are those of the open vacancy with the passivant beside it.", "The lone interstitial: In HSE06's charge +1 it brings the new bonds N5–Al50 and N65–H293. In HSE06's charge −1 it brings the new bonds Al50–H293, Al51–H293 and Al56–H293.", "In HSE06 the valence band of amorphous Si₃N₄ reaches into the gap of Al₀.₂₅Ga₀.₇₅N, to 0.75 eV, so a level or a Fermi level under that lies in that band.", "With the passivant: In charge +3 it lies 0.4 Å into the amorphous Si₃N₄ from interface 1, the metal face, (0001), of Al₀.₂₅Ga₀.₇₅N under Si₃N₄.", "With the passivant: In charge +2 it lies 0.4 Å into the amorphous Si₃N₄ from interface 1, the metal face, (0001), of Al₀.₂₅Ga₀.₇₅N under Si₃N₄.", "With the passivant: In charge +1 it lies 0.4 Å into the Al₀.₂₅Ga₀.₇₅N from interface 1, the metal face, (0001), of Al₀.₂₅Ga₀.₇₅N under Si₃N₄.", "With the passivant: In charge 0 it lies 0.4 Å into the Al₀.₂₅Ga₀.₇₅N from interface 1, the metal face, (0001), of Al₀.₂₅Ga₀.₇₅N under Si₃N₄."], "conventions": "Edges, levels and orbitals count from each functional's own valence edge of Al₀.₂₅Ga₀.₇₅N, where that layer comes nearest to the bare defect, though a lone interstitial inside that layer counts from the edge at its own place. A built-in field makes that edge vary with depth, which moves any energy that changes the charge. A binding energy is what it takes to remove the passivant, and a reaction energy is negative where passivation gives energy off. An energy at an edge or at mid-gap has the Fermi level there in Al₀.₂₅Ga₀.₇₅N, and each defect in its lowest held charge. Atoms keep their numbers in the clean stack, added ones follow those, and z runs across the layers. Each near atom is at its periodic image nearest the defect, so a bond may cross the cell's edge. An IAO charge is an atom's charge in our DFT code's intrinsic atomic orbitals.", "band_edges_eV": {"HSE06": {"Al₀.₂₅Ga₀.₇₅N": {"valence": 0.0, "conduction": 3.72}, "amorphous Si₃N₄": {"valence": 0.75, "conduction": 5.2}}, "HISS": {"Al₀.₂₅Ga₀.₇₅N": {"valence": 0.0, "conduction": 4.6}, "amorphous Si₃N₄": {"valence": 0.68, "conduction": 5.96}}, "TASK": {"Al₀.₂₅Ga₀.₇₅N": {"valence": 0.0, "conduction": 3.68}, "amorphous Si₃N₄": {"valence": 0.84, "conduction": 5.36}}, "r²SCAN": {"Al₀.₂₅Ga₀.₇₅N": {"valence": 0.0, "conduction": 2.9}, "amorphous Si₃N₄": {"valence": 0.81, "conduction": 4.36}}, "G₀W₀ from HSE06, in the bulk crystal, on HSE06's scale, with no like correction to the defect's levels": {"known_error": "G₀W₀'s edges aren't shown to be better than the hybrids'. It has no vertex terms or vibrations, its gap of Si is 1.41 eV, or 26% over the 1.12 measured at room temperature, and a start from r²SCAN made seven crystals' gaps 6 to 15% narrower.", "Al₀.₂₅Ga₀.₇₅N": {"valence": -0.83, "conduction": 3.66}}}, "binding_energy_eV": {"against 2 free H atoms": {"with both in charge +3": {"HSE06": 7.29, "HISS": 7.25, "r²SCAN": 7.31}, "with both in charge +2": {"HSE06": 5.66, "HISS": 5.56, "r²SCAN": 5.72}, "with both in charge +1": {"HSE06": 4.2, "HISS": 4.27, "r²SCAN": 4.39}, "with both in charge 0": {"HSE06": 3.78, "HISS": 3.81, "r²SCAN": 3.93}, "with both in charge −1": {"HSE06": 3.87, "HISS": 3.98, "r²SCAN": 4.08}, "at the valence edge": {"HSE06": 7.29, "HISS": 7.25, "r²SCAN": 7.31}, "at mid-gap": {"HSE06": 4.87, "HISS": 4.82, "r²SCAN": 4.58}, "at the conduction edge": {"HSE06": 3.87, "HISS": 3.98, "r²SCAN": 4.09}}, "against 2 separate atoms of interstitial H, as found at one place 5.8 Å into the Al₀.₂₅Ga₀.₇₅N": {"at the valence edge, where HSE06 gives that the charge +1": {"HSE06": -0.76, "r²SCAN": 0.44}, "at the conduction edge, where HSE06 gives that the charge −1": {"HSE06": 1.4, "r²SCAN": 1.98}}}, "reaction_energy_at_mid-gap_eV": {"exchanging atoms with H₂ molecules": {"HSE06": -0.34, "HISS": -0.3, "r²SCAN": 0.08}}, "effect on the gap of Al₀.₂₅Ga₀.₇₅N": {"bare, it has a deep level in the gap; with the passivant, it has a deep level in the gap, but in charge +3 the passivant has left the vacancy": ["HSE06", "HISS", "TASK", "r²SCAN"]}, "lowest_held_charges_as_the_Fermi_level_rises_through_that_gap": {"bare": {"HSE06": ["+3", "+1", "0", "−1"], "HISS": ["+3", "+1", "0", "−1"], "TASK": ["+3", "+1", "0", "−1"], "r²SCAN": ["+3", "+1", "0"]}, "passivated": {"HSE06": ["+3", "+1", "−1"], "HISS": ["+3", "+1", "−1"], "TASK": ["+3", "+1", "−1"], "r²SCAN": ["+3", "+1"]}}, "charge_transition_levels_eV": {"bare": {"+3/+2, which are never the lowest together in HSE06": {"HSE06": 0.74, "HISS": 1.18, "TASK": 0.24, "r²SCAN": 0.14}, "+3/+1": {"HSE06": 0.65, "HISS": 1.08, "TASK": 0.11, "r²SCAN": 0.09}, "+2/+1, which are never the lowest together in HSE06": {"HSE06": 0.55, "HISS": 0.99, "TASK": -0.02, "r²SCAN": 0.04}, "+1/0": {"HSE06": 3.26, "HISS": 3.81, "TASK": 2.85, "r²SCAN": 2.6}, "0/−1": {"HSE06": 3.48, "HISS": 4.02, "TASK": 3.09, "r²SCAN": 2.9}}, "passivated": {"+3/+2, which are never the lowest together in HSE06": {"HSE06": 2.37, "HISS": 2.86, "TASK": 1.93, "r²SCAN": 1.73}, "+3/+1": {"HSE06": 2.19, "HISS": 2.57, "TASK": 1.62, "r²SCAN": 1.55}, "+2/+1, which are never the lowest together in HSE06": {"HSE06": 2.01, "HISS": 2.28, "TASK": 1.32, "r²SCAN": 1.37}, "+1/0, which are never the lowest together in HSE06": {"HSE06": 3.69, "HISS": 4.27, "TASK": 3.38, "r²SCAN": 3.06}, "+1/−1": {"HSE06": 3.54, "HISS": 4.06, "TASK": 3.07, "r²SCAN": 2.9}, "0/−1, which are never the lowest together in HSE06": {"HSE06": 3.39, "HISS": 3.86, "TASK": 2.76, "r²SCAN": 2.75}}}, "agreement_of_the_functionals": {"spread_of_the_binding_energy_at_mid-gap": "0.29 eV, or 6% of HSE06's binding energy", "all_give_the_reaction_with_the_elements_one_sign": false}, "bare_at_mid-gap_in_HSE06": [{"charge": "+1", "net_spin_moment_mu_B": 0, "atoms": [{"atom": "Ga118", "bonds_angstrom": {"N102": 1.946, "N104": 1.955, "N101": 1.956}, "bond_angles_degrees": [108.6, 110.1, 111.8], "iao_charge": 0.63, "iao_charge_in_the_clean_stack": 0.85}, {"atom": "Ga147", "bonds_angstrom": {"N238": 1.9, "N134": 1.931, "N131": 1.936}, "bond_angles_degrees": [105.8, 112.6, 113.4], "iao_charge": 0.67, "iao_charge_in_the_clean_stack": 0.84}, {"atom": "Ga146", "bonds_angstrom": {"N243": 1.911, "N128": 1.922, "N130": 1.951}, "bond_angles_degrees": [105.9, 108.5, 118.1], "iao_charge": 0.71, "iao_charge_in_the_clean_stack": 0.86}, {"atom": "Ga149", "bonds_angstrom": {"N253": 1.863, "N135": 1.9, "N123": 1.919}, "bond_angles_degrees": [108.7, 113.0, 118.0], "iao_charge": 0.77, "iao_charge_in_the_clean_stack": 0.84}], "distances_across_the_defect_angstrom": {"Ga118–Ga147": 2.98, "Ga118–Ga146": 3.03, "Ga147–Ga146": 3.09, "Ga118–Ga149": 3.24, "Ga147–Ga149": 3.32, "Ga146–Ga149": 3.37}, "largest_move_of_a_host_atom_angstrom": {"within 5 Å": 0.16, "beyond": 0.05}, "localised_orbitals": [{"eV": 3.65, "spin": "both", "filling": 0.0, "share_on_the_near_atoms": 0.69, "largest_shares": {"Ga149": 0.2, "Ga146": 0.13, "N135": 0.06, "Ga118": 0.05}}, {"eV": 4.14, "spin": "both", "filling": 0.0, "share_on_the_near_atoms": 0.67, "largest_shares": {"Ga147": 0.17, "Ga149": 0.1, "Ga146": 0.08, "Ga118": 0.06}}, {"eV": 4.19, "spin": "both", "filling": 0.0, "share_on_the_near_atoms": 0.37, "largest_shares": {"Ga147": 0.07, "Ga118": 0.06, "Ga146": 0.06, "Ga149": 0.03}}], "included_correction_for_periodic_images_eV": 0.12}], "passivated_in_HSE06": [{"charge": "+3", "net_spin_moment_mu_B": 0, "atoms": [{"atom": "H293", "bonds_angstrom": {"N290": 1.045}, "iao_charge": 0.31}, {"atom": "H294", "bonds_angstrom": {"N253": 1.024}, "iao_charge": 0.32}, {"atom": "Ga118", "bonds_angstrom": {"N102": 1.909, "N104": 1.917, "N101": 1.92}, "bond_angles_degrees": [112.5, 114.4, 116.2], "iao_charge": 0.73, "iao_charge_in_the_clean_stack": 0.85}, {"atom": "Ga147", "bonds_angstrom": {"N134": 1.903, "N238": 1.91, "N131": 1.921}, "bond_angles_degrees": [105.0, 114.2, 115.6], "iao_charge": 0.71, "iao_charge_in_the_clean_stack": 0.84}, {"atom": "Ga146", "bonds_angstrom": {"N130": 1.924, "N128": 1.937, "N243": 1.969}, "bond_angles_degrees": [105.6, 108.2, 112.2], "iao_charge": 0.67, "iao_charge_in_the_clean_stack": 0.86}, {"atom": "Ga149", "bonds_angstrom": {"N135": 1.915, "N123": 1.916, "N253": 2.002}, "bond_angles_degrees": [100.3, 108.1, 116.4], "iao_charge": 0.7, "iao_charge_in_the_clean_stack": 0.84}], "distances_across_the_defect_angstrom": {"Ga118–Ga146": 3.06, "Ga147–Ga146": 3.12, "Ga146–Ga149": 3.15, "Ga118–Ga149": 3.16, "Ga118–Ga147": 3.17, "Ga147–Ga149": 3.23}, "new_bonds_angstrom": {"N253–H294": 1.02, "N290–H293": 1.05}, "largest_move_of_a_host_atom_angstrom": {"within 5 Å": 0.23, "beyond": 0.13}, "localised_orbitals": [{"eV": 2.76, "spin": "both", "filling": 0.0, "share_on_the_near_atoms": 0.61, "largest_shares": {"Ga149": 0.24, "Ga146": 0.14, "N135": 0.06, "Ga147": 0.05}}, {"eV": 3.24, "spin": "both", "filling": 0.0, "share_on_the_near_atoms": 0.59, "largest_shares": {"Ga147": 0.26, "Ga146": 0.12, "Ga149": 0.09, "N134": 0.06}}, {"eV": 3.6, "spin": "both", "filling": 0.0, "share_on_the_near_atoms": 0.43, "largest_shares": {"Ga118": 0.18, "Ga146": 0.06, "N104": 0.05, "Ga149": 0.05}}], "included_correction_for_periodic_images_eV": 1.0, "near_atoms_angstrom": {"Ga146": [-0.1, -1.48, -0.46], "Ga147": [-1.05, 1.49, -0.39], "N243": [0.08, -1.32, 1.49], "N238": [-1.06, 1.12, 1.48], "Si198": [0.31, 0.28, 2.12], "Ga149": [2.1, 0.77, -0.43], "N253": [1.97, 0.71, 1.56], "H293": [-1.78, -1.36, 1.5], "N128": [-1.85, -2.11, -0.99], "Ga118": [0.3, 0.23, -2.97], "N131": [-2.79, 0.95, -1.01], "N130": [1.2, -2.8, -0.99], "H294": [2.17, 1.66, 1.89], "N290": [-2.79, -1.11, 1.53], "Si200": [-2.56, 0.55, 2.14], "N134": [-0.57, 3.26, -0.88], "Si208": [1.13, -2.56, 1.98], "N123": [3.43, -0.49, -0.98], "N135": [2.52, 2.62, -0.69], "N101": [-0.17, -1.57, -3.46], "N102": [-1.06, 1.49, -3.43], "N104": [2.08, 0.78, -3.39], "Ga150": [1.11, 3.93, -0.17], "H158": [-1.48, -3.79, 2.04], "Si214": [-3.49, -2.59, 2.35], "N157": [-2.45, -4.01, 1.8]}}, {"charge": "+2", "net_spin_moment_mu_B": 1, "atoms": [{"atom": "H293", "bonds_angstrom": {"N290": 1.047}, "iao_charge": 0.31}, {"atom": "H294", "bonds_angstrom": {"N253": 1.024}, "iao_charge": 0.32}, {"atom": "Ga118", "bonds_angstrom": {"N102": 1.938, "N101": 1.949, "N104": 1.962, "Ga146": 2.813}, "bond_angles_degrees": [74.2, 108.7, 111.4, 113.3, 121.2, 122.7], "iao_charge": 0.66, "iao_charge_in_the_clean_stack": 0.85}, {"atom": "Ga147", "bonds_angstrom": {"N238": 1.934, "N134": 1.936, "N131": 1.977}, "bond_angles_degrees": [101.6, 109.6, 112.4], "iao_charge": 0.66, "iao_charge_in_the_clean_stack": 0.84}, {"atom": "Ga146", "bonds_angstrom": {"N130": 1.951, "N128": 1.957, "N243": 2.019, "Ga118": 2.813}, "bond_angles_degrees": [96.5, 98.9, 100.8, 107.6, 111.4, 138.2], "iao_charge": 0.59, "iao_charge_in_the_clean_stack": 0.86}, {"atom": "Ga149", "bonds_angstrom": {"N135": 1.929, "N123": 1.979, "N253": 2.027}, "bond_angles_degrees": [102.2, 104.5, 113.4], "iao_charge": 0.55, "iao_charge_in_the_clean_stack": 0.84}], "distances_across_the_defect_angstrom": {"Ga118–Ga146": 2.81, "Ga147–Ga146": 2.95, "Ga118–Ga147": 2.96, "Ga147–Ga149": 3.03, "Ga118–Ga149": 3.14, "Ga146–Ga149": 3.2}, "new_bonds_angstrom": {"Ga118–Ga146": 2.81, "N253–H294": 1.02, "N290–H293": 1.05}, "largest_move_of_a_host_atom_angstrom": {"within 5 Å": 0.25, "beyond": 0.13}, "hirshfeld_spins": {"Ga149": 0.26, "Ga146": 0.15, "Ga118": 0.08, "N135": 0.07}, "hyperfine_couplings_MHz": [{"atom": "Ga149", "isotope": "Ga-69", "isotropic": 2041.8, "principal_values": [1974.9, 1979.3, 2171.2]}, {"atom": "Ga146", "isotope": "Ga-69", "isotropic": 1079.8, "principal_values": [1043.4, 1046.7, 1149.3]}, {"atom": "Ga118", "isotope": "Ga-69", "isotropic": 210.4, "principal_values": [194.1, 195.7, 241.6]}, {"atom": "Ga147", "isotope": "Ga-69", "isotropic": -125.5, "principal_values": [-143.2, -130.8, -102.5]}], "localised_orbitals": [{"eV": 1.88, "spin": "up", "filling": 1.0, "share_on_the_near_atoms": 0.66, "largest_shares": {"Ga149": 0.25, "Ga146": 0.15, "Ga118": 0.08, "Ga147": 0.07}}, {"eV": 3.18, "spin": "down", "filling": 0.0, "share_on_the_near_atoms": 0.61, "largest_shares": {"Ga149": 0.22, "Ga146": 0.13, "Ga118": 0.07, "Ga147": 0.07}}, {"eV": 3.68, "spin": "up", "filling": 0.0, "share_on_the_near_atoms": 0.57, "largest_shares": {"Ga147": 0.24, "Ga149": 0.1, "Ga146": 0.08, "Ga118": 0.07}}, {"eV": 3.83, "spin": "down", "filling": 0.0, "share_on_the_near_atoms": 0.53, "largest_shares": {"Ga147": 0.23, "Ga149": 0.09, "Ga146": 0.08, "Ga118": 0.07}}], "included_correction_for_periodic_images_eV": 0.46}, {"charge": "+1", "net_spin_moment_mu_B": 0, "atoms": [{"atom": "H293", "bonds_angstrom": {"N243": 1.03}, "iao_charge": 0.3}, {"atom": "H294", "bonds_angstrom": {"Ga149": 1.644, "Ga147": 1.765}, "bond_angles_degrees": [159.9], "iao_charge": -0.18}, {"atom": "Ga118", "bonds_angstrom": {"N102": 1.971, "N101": 1.974, "N104": 1.995, "Ga146": 2.555}, "bond_angles_degrees": [76.5, 104.5, 110.8, 113.1, 123.1, 124.8], "iao_charge": 0.59, "iao_charge_in_the_clean_stack": 0.85}, {"atom": "Ga147", "bonds_angstrom": {"H294": 1.765, "N238": 1.894, "N134": 1.91, "N131": 1.942}, "bond_angles_degrees": [85.1, 94.9, 105.2, 114.1, 119.2, 138.6], "iao_charge": 0.8, "iao_charge_in_the_clean_stack": 0.84}, {"atom": "Ga146", "bonds_angstrom": {"N128": 1.958, "N130": 1.963, "N243": 2.215, "Ga118": 2.555}, "bond_angles_degrees": [96.5, 102.3, 103.7, 104.4, 108.2, 139.1], "iao_charge": 0.5, "iao_charge_in_the_clean_stack": 0.86}, {"atom": "Ga149", "bonds_angstrom": {"H294": 1.644, "N253": 1.873, "N135": 1.901, "N123": 1.952}, "bond_angles_degrees": [90.1, 95.6, 110.4, 113.2, 117.6, 127.3], "iao_charge": 0.77, "iao_charge_in_the_clean_stack": 0.84}], "distances_across_the_defect_angstrom": {"Ga118–Ga146": 2.56, "Ga147–Ga146": 3.13, "Ga118–Ga147": 3.14, "Ga147–Ga149": 3.36, "Ga118–Ga149": 3.4, "Ga146–Ga149": 3.4}, "new_bonds_angstrom": {"Ga118–Ga146": 2.56, "Ga147–H294": 1.76, "Ga149–H294": 1.64, "N243–H293": 1.03}, "largest_move_of_a_host_atom_angstrom": {"within 5 Å": 0.42, "beyond": 0.11}, "localised_orbitals": [{"eV": 0.91, "spin": "both", "filling": 1.0, "share_on_the_near_atoms": 0.68, "largest_shares": {"Ga146": 0.22, "Ga118": 0.15, "H294": 0.12, "N101": 0.1}}, {"eV": 4.02, "spin": "both", "filling": 0.0, "share_on_the_near_atoms": 0.55, "largest_shares": {"Ga147": 0.14, "H294": 0.1, "Ga149": 0.08, "Ga146": 0.05}}, {"eV": 4.8, "spin": "both", "filling": 0.0, "share_on_the_near_atoms": 0.47, "largest_shares": {"Ga146": 0.11, "Ga118": 0.09, "H294": 0.05, "N243": 0.04}}], "included_correction_for_periodic_images_eV": 0.12}, {"charge": "0", "net_spin_moment_mu_B": 1, "atoms": [{"atom": "H293", "bonds_angstrom": {"N243": 1.031}, "iao_charge": 0.3}, {"atom": "H294", "bonds_angstrom": {"Ga149": 1.653, "Ga147": 1.703}, "bond_angles_degrees": [162.3], "iao_charge": -0.14}, {"atom": "Ga118", "bonds_angstrom": {"N102": 2.007, "N101": 2.009, "N104": 2.012, "Ga146": 2.481}, "bond_angles_degrees": [78.2, 103.5, 107.5, 111.7, 124.9, 125.7], "iao_charge": 0.57, "iao_charge_in_the_clean_stack": 0.85}, {"atom": "Ga147", "bonds_angstrom": {"H294": 1.703, "N238": 1.947, "N134": 1.968, "N131": 1.968}, "bond_angles_degrees": [85.0, 96.2, 105.4, 112.3, 113.6, 142.8], "iao_charge": 0.6, "iao_charge_in_the_clean_stack": 0.84}, {"atom": "Ga146", "bonds_angstrom": {"N128": 1.995, "N130": 1.996, "N243": 2.188, "Ga118": 2.481}, "bond_angles_degrees": [97.0, 102.7, 103.3, 104.5, 105.4, 140.1], "iao_charge": 0.48, "iao_charge_in_the_clean_stack": 0.86}, {"atom": "Ga149", "bonds_angstrom": {"H294": 1.653, "N253": 1.919, "N135": 1.953, "N123": 1.981}, "bond_angles_degrees": [88.9, 95.1, 105.9, 110.2, 115.8, 136.3], "iao_charge": 0.63, "iao_charge_in_the_clean_stack": 0.84}], "distances_across_the_defect_angstrom": {"Ga118–Ga146": 2.48, "Ga147–Ga146": 3.04, "Ga118–Ga147": 3.06, "Ga118–Ga149": 3.18, "Ga146–Ga149": 3.2, "Ga147–Ga149": 3.32}, "new_bonds_angstrom": {"Ga118–Ga146": 2.48, "Ga147–H294": 1.7, "Ga149–H294": 1.65, "N243–H293": 1.03}, "largest_move_of_a_host_atom_angstrom": {"within 5 Å": 0.43, "beyond": 0.11}, "hirshfeld_spins": {"Ga147": 0.2, "Ga149": 0.17, "Ga146": 0.08, "Ga118": 0.06}, "hyperfine_couplings_MHz": [{"atom": "Ga147", "isotope": "Ga-69", "isotropic": 1791.4, "principal_values": [1733.1, 1734.9, 1906.1]}, {"atom": "Ga149", "isotope": "Ga-69", "isotropic": 1274.8, "principal_values": [1226.9, 1230.5, 1366.9]}, {"atom": "Ga146", "isotope": "Ga-69", "isotropic": -102.6, "principal_values": [-122.6, -106.2, -79.1]}, {"atom": "H294", "isotope": "H-1", "isotropic": -49.5, "principal_values": [-66.4, -61.7, -20.3]}], "localised_orbitals": [{"eV": 1.37, "spin": "up", "filling": 1.0, "share_on_the_near_atoms": 0.69, "largest_shares": {"Ga146": 0.21, "Ga118": 0.14, "H294": 0.14, "N101": 0.1}}, {"eV": 1.48, "spin": "down", "filling": 1.0, "share_on_the_near_atoms": 0.69, "largest_shares": {"Ga146": 0.21, "Ga118": 0.15, "H294": 0.14, "N101": 0.1}}, {"eV": 3.33, "spin": "up", "filling": 1.0, "share_on_the_near_atoms": 0.7, "largest_shares": {"Ga147": 0.17, "Ga149": 0.13, "H294": 0.12, "Ga146": 0.07}}, {"eV": 4.59, "spin": "down", "filling": 0.0, "share_on_the_near_atoms": 0.51, "largest_shares": {"Ga147": 0.12, "Ga149": 0.1, "H294": 0.08, "Ga146": 0.05}}], "included_correction_for_periodic_images_eV": -0.01}, {"charge": "−1", "net_spin_moment_mu_B": 0, "atoms": [{"atom": "H293", "bonds_angstrom": {"Ga147": 1.691, "Ga149": 1.718}, "bond_angles_degrees": [150.0], "iao_charge": -0.15}, {"atom": "H294", "bonds_angstrom": {"Ga149": 1.69, "Ga146": 1.758}, "bond_angles_degrees": [143.0], "iao_charge": -0.16}, {"atom": "Ga118", "bonds_angstrom": {"N102": 2.006, "N101": 2.011, "N104": 2.066}, "bond_angles_degrees": [103.0, 105.4, 109.2], "iao_charge": 0.57, "iao_charge_in_the_clean_stack": 0.85}, {"atom": "Ga147", "bonds_angstrom": {"H293": 1.691, "N238": 1.956, "N131": 1.984, "N134": 1.994}, "bond_angles_degrees": [81.1, 99.8, 103.4, 109.5, 109.9, 148.9], "iao_charge": 0.59, "iao_charge_in_the_clean_stack": 0.84}, {"atom": "Ga146", "bonds_angstrom": {"H294": 1.758, "N243": 1.978, "N128": 1.986, "N130": 2.016}, "bond_angles_degrees": [80.9, 94.9, 102.3, 105.7, 112.0, 149.6], "iao_charge": 0.61, "iao_charge_in_the_clean_stack": 0.86}, {"atom": "Ga149", "bonds_angstrom": {"H294": 1.69, "H293": 1.718, "N253": 1.902, "N135": 1.972, "N123": 2.013}, "iao_charge": 0.64, "iao_charge_in_the_clean_stack": 0.84}], "distances_across_the_defect_angstrom": {"Ga118–Ga146": 2.69, "Ga118–Ga147": 2.76, "Ga147–Ga146": 2.99, "Ga146–Ga149": 3.27, "Ga118–Ga149": 3.27, "Ga147–Ga149": 3.29}, "new_bonds_angstrom": {"Ga146–H294": 1.76, "Ga147–H293": 1.69, "Ga149–H293": 1.72, "Ga149–H294": 1.69}, "largest_move_of_a_host_atom_angstrom": {"within 5 Å": 0.32, "beyond": 0.07}, "localised_orbitals": [{"eV": 1.09, "spin": "both", "filling": 1.0, "share_on_the_near_atoms": 0.81, "largest_shares": {"H293": 0.17, "H294": 0.15, "N134": 0.09, "N123": 0.07}}, {"eV": 2.4, "spin": "both", "filling": 1.0, "share_on_the_near_atoms": 0.73, "largest_shares": {"Ga118": 0.15, "Ga146": 0.1, "H294": 0.1, "Ga147": 0.09}}], "included_correction_for_periodic_images_eV": 0.12}], "hydrogen's_vibrations_in_r²SCAN": {"charge": "+1", "stretches_with_only_that_bond's_atoms_moving_per_cm": [{"bond": "N243–H293", "length_angstrom": 1.032, "with_H": {"harmonic": 3179, "anharmonic_fundamental": 2943}, "with_D": {"harmonic": 2323, "anharmonic_fundamental": 2197}}], "harmonic_modes_of_its_H_with_all_other_atoms_held_per_cm": [740, 886, 933, 1184, 1708, 3079], "their_zero_point_energy_eV": {"H": 0.529, "D": 0.374}}, "higher_forms_with_the_passivant": {"charge +3": {"r²SCAN": [{"eV_higher": 0.05, "net_spin_moment_mu_B": 0, "new_bonds_angstrom": {"N243–H293": 1.04, "N253–H294": 1.03}}, {"eV_higher": 0.47, "net_spin_moment_mu_B": 0, "new_bonds_angstrom": {"Ga146–H294": 1.75, "N243–H293": 1.03}}, {"eV_higher": 0.5, "net_spin_moment_mu_B": 0, "new_bonds_angstrom": {"N238–H293": 1.02, "N243–H294": 1.03}}, {"eV_higher": 0.61, "net_spin_moment_mu_B": 0, "new_bonds_angstrom": {"Ga146–H294": 1.85, "N290–H293": 1.06}}, {"eV_higher": 1.06, "net_spin_moment_mu_B": 0, "new_bonds_angstrom": {"Ga147–H294": 1.77, "N238–H293": 1.02}}, {"eV_higher": 1.77, "net_spin_moment_mu_B": 0, "new_bonds_angstrom": {"N104–H294": 1.01, "Ga108–H294": 1.84, "N253–H293": 1.03}, "broken_bonds_angstrom": {"N104–Ga108": 2.69}}, {"eV_higher": 3.73, "net_spin_moment_mu_B": 0, "new_bonds_angstrom": {"N102–H294": 1.02, "N104–H293": 1.02, "Ga108–H293": 1.87, "Ga118–Ga147": 2.77, "Ga119–H294": 1.89}, "broken_bonds_angstrom": {"N102–Ga119": 2.64, "N104–Ga108": 2.65}}]}, "charge +2": {"r²SCAN": [{"eV_higher": 0.28, "net_spin_moment_mu_B": 1, "new_bonds_angstrom": {"Ga147–H294": 1.87, "Ga149–H294": 1.73, "N243–H293": 1.03}}, {"eV_higher": 0.34, "net_spin_moment_mu_B": 1, "new_bonds_angstrom": {"Ga118–Ga147": 2.77, "Ga146–Ga147": 2.8, "N238–H293": 1.02, "N253–H294": 1.03}}, {"eV_higher": 0.44, "net_spin_moment_mu_B": 1, "new_bonds_angstrom": {"Ga146–H294": 1.64, "N243–H293": 1.03}}, {"eV_higher": 0.53, "net_spin_moment_mu_B": 1, "new_bonds_angstrom": {"Ga147–H294": 1.84, "Ga149–H294": 1.73, "N290–H293": 1.06}}, {"eV_higher": 0.63, "net_spin_moment_mu_B": 1, "new_bonds_angstrom": {"Ga118–H294": 1.87, "Ga146–H294": 1.68, "N290–H293": 1.06}}, {"eV_higher": 1.01, "net_spin_moment_mu_B": 1, "new_bonds_angstrom": {"N104–H294": 1.01, "Ga118–Ga146": 2.58, "Ga118–Ga147": 2.65, "N253–H293": 1.03}, "broken_bonds_angstrom": {"N104–Ga118": 2.91}}, {"eV_higher": 3.12, "net_spin_moment_mu_B": 1, "new_bonds_angstrom": {"N102–H294": 1.02, "N104–H293": 1.02, "Ga118–Ga146": 2.61, "Ga118–Ga147": 2.59, "Ga118–H293": 1.93, "Ga119–H294": 1.87}, "broken_bonds_angstrom": {"N102–Ga119": 2.62, "N104–Ga118": 2.93}}]}, "charge +1": {"HSE06": [{"eV_higher": 0.11, "net_spin_moment_mu_B": 0, "new_bonds_angstrom": {"Ga118–H294": 1.76, "Ga146–H294": 1.66, "Ga147–H293": 1.8, "Ga149–H293": 1.67}}], "r²SCAN": [{"eV_higher": 0.04, "net_spin_moment_mu_B": 0, "new_bonds_angstrom": {"Ga118–H294": 1.74, "Ga146–H294": 1.66, "Ga147–H293": 1.79, "Ga149–H293": 1.66}}, {"eV_higher": 0.15, "net_spin_moment_mu_B": 0, "new_bonds_angstrom": {"Ga118–H294": 1.84, "Ga146–H293": 1.65, "Ga147–H293": 1.78, "Ga149–H294": 1.64}}, {"eV_higher": 0.65, "net_spin_moment_mu_B": 0, "new_bonds_angstrom": {"Ga118–H294": 1.77, "Ga146–H294": 1.59, "Ga147–Ga149": 2.71, "N243–H293": 1.03}}, {"eV_higher": 1.04, "net_spin_moment_mu_B": 0, "new_bonds_angstrom": {"Ga118–Ga146": 2.67, "Ga118–Ga147": 2.75, "Ga147–Ga149": 2.65, "H160–Si201": 1.82, "N238–H293": 1.02, "N253–H294": 1.03}}, {"eV_higher": 1.16, "net_spin_moment_mu_B": 0, "new_bonds_angstrom": {"N104–H294": 1.02, "Ga118–Ga146": 2.53, "Ga118–Ga147": 2.54, "Ga118–Ga149": 2.63, "Ga118–H294": 1.94, "N253–H293": 1.02}, "broken_bonds_angstrom": {"N104–Ga118": 2.94}}, {"eV_higher": 2.37, "net_spin_moment_mu_B": 0, "new_bonds_angstrom": {"N102–H294": 1.02, "N104–H293": 1.02, "Ga118–Ga146": 2.36, "Ga118–Ga147": 2.64, "Ga118–Ga149": 2.5}, "broken_bonds_angstrom": {"N102–Ga118": 2.93, "N104–Ga118": 2.96}}]}, "charge 0": {"HSE06": [{"eV_higher": 0.16, "net_spin_moment_mu_B": 1, "new_bonds_angstrom": {"Ga118–H294": 1.91, "Ga146–H294": 1.64, "Ga147–H293": 1.75, "Ga149–H293": 1.66}}], "r²SCAN": [{"eV_higher": 0.11, "net_spin_moment_mu_B": 1, "new_bonds_angstrom": {"Ga118–H294": 1.88, "Ga146–H294": 1.63, "Ga147–H293": 1.72, "Ga149–H293": 1.65}}, {"eV_higher": 0.41, "net_spin_moment_mu_B": 1, "new_bonds_angstrom": {"Ga118–Ga149": 2.62, "Ga146–H294": 1.63, "Ga147–H294": 1.65, "N243–H293": 1.03}}, {"eV_higher": 1.12, "net_spin_moment_mu_B": 1, "new_bonds_angstrom": {"Ga146–H294": 1.56, "Ga147–Ga149": 2.61, "Ga147–H294": 1.85, "N238–H293": 1.02}}]}, "charge −1": {"r²SCAN": [{"eV_higher": 0.24, "net_spin_moment_mu_B": 0, "new_bonds_angstrom": {"Ga146–H294": 1.69, "Ga147–H293": 1.7, "Ga147–H294": 1.66, "Ga149–H293": 1.66}}, {"eV_higher": 0.28, "net_spin_moment_mu_B": 0, "new_bonds_angstrom": {"Ga146–H293": 1.74, "Ga146–H294": 1.65, "Ga147–H294": 1.75, "Ga149–H293": 1.65}}, {"eV_higher": 0.7, "net_spin_moment_mu_B": 0, "new_bonds_angstrom": {"Ga118–Ga146": 2.49, "Ga146–Ga147": 2.75, "Ga147–H294": 1.63, "Ga149–H294": 1.64, "N243–H293": 1.03}}]}}, "charges_tried_and_not_held_with_the_passivant": {"HSE06": {"−2": "the charge or a change of bonds went elsewhere in the stack"}, "r²SCAN": {"−2": "the charge or a change of bonds went elsewhere in the stack"}}, "run_times": ["r²SCAN relaxation in our DFT code, 109 runs (291 to 293 atoms): 58 to 1,648 s each on 16 vCPUs (AMD EPYC, AMD EPYC 9755, Intel Xeon, Intel Xeon 6975P-C, Intel Xeon Platinum 8259CL, Intel Xeon Platinum 8488C).", "search of the defect's forms with the learned potential PET-MAD, 6 runs (291 to 293 atoms): 353 to 573 s each on 16 vCPUs (AMD EPYC, Intel Xeon).", "r²SCAN single point with a search for lower states in our DFT code, 17 runs (291 to 293 atoms): 136 to 876 s each on 16 vCPUs (AMD EPYC, AMD EPYC 9755, Intel Xeon, Intel Xeon 6975P-C, Intel Xeon Platinum 8488C).", "r²SCAN rough single points on the proposed forms in our DFT code, 19 runs (291 to 293 atoms): 68 to 405 s each on 16 vCPUs (AMD EPYC, AMD EPYC 9755, Intel Xeon).", "relaxations with a learned potential, and not DFT, 27 runs (291 to 293 atoms): 6 to 18 s each on one shared H100.", "HSE06 relaxation in our DFT code, 8 runs (291 to 293 atoms): 342 to 893 s each on 16 vCPUs (AMD EPYC, Intel Xeon).", "HSE06 single point with a search for lower states in our DFT code, 4 runs (292 to 293 atoms): 33 to 58 s each on one H200.", "HSE06 relaxation in our DFT code, 6 runs (291 to 293 atoms): 451 to 1,352 s each on 32 vCPUs (AMD EPYC, Intel Xeon).", "HSE06 single point with a search for lower states in our DFT code, 5 runs (291 atoms): 684 to 886 s each on 32 vCPUs (AMD EPYC, Intel Xeon).", "HSE06 relaxation in our DFT code, 5 runs (293 atoms): 29 to 58 s each on one H100.", "HSE06 single point with a search for lower states in our DFT code, 5 runs (293 atoms): 40 to 52 s each on one H100.", "r²SCAN relaxation in our DFT code, 3 runs (291 atoms): 15 to 23 s each on one H100.", "HISS single point with a search for lower states in our DFT code, 5 runs (291 atoms): 1,173 to 1,527 s each on 32 vCPUs (AMD EPYC 9755, Intel Xeon).", "HISS single point with a search for lower states in our DFT code (292 atoms): 59 s on one H200.", "TASK single point with a search for lower states in our DFT code, 6 runs (291 to 292 atoms): 134 to 635 s each on 16 vCPUs (AMD EPYC, AMD EPYC 9755, Intel Xeon 6975P-C, Intel Xeon Platinum 8488C).", "HISS single point with a search for lower states in our DFT code, 5 runs (293 atoms): 51 to 68 s each on one H100.", "TASK single point with a search for lower states in our DFT code, 5 runs (293 atoms): 12 to 19 s each on one H100.", "r²SCAN displacements of hydrogen in our DFT code (293 atoms): 946 s on 16 vCPUs (AMD EPYC 9755).", "HSE06 relaxation in our DFT code, 5 runs (293 atoms): 14 to 27 s each on one H200."]}